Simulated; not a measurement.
{"formula": "Rb2CoCl4", "space_group": "Pnma", "property": "electric field gradients and quadrupole couplings", "method": {"name": "r²SCAN+U+rVV10 (U = 2.3 eV on Co)", "program": "dft", "known_error": "In our tests on 74 crystals, none a known magnet or with a U, 83 quadrupole couplings lay typically 10% from the measured ones, but small ones can be far off, and in four salts with nearly degenerate d orbitals Fe's Mössbauer splittings were mostly 1.6 to 3 times too large."}, "notes": ["The gradients are for atoms at rest. Vzz is the tensor's principal value of largest size. A coupling is the size of eQVzz/h, for the isotope's tabulated quadrupole moment Q (Stone, IAEA, INDC(NDS)-0833, 2021). A site's number counts its element's sites in the structure's order.", "The gradients are those of the magnetic state, whose order, uneven filling of the orbitals or slight distortion can give a site a gradient or an asymmetry that the structure's symmetry forbids. Where it makes a site's atoms differ, the largest is given. An NQR line leaves out the hyperfine field of that order, which would split it.", "The remaining notes are on the crystal's structure and ground state.", "In our tests on five chlorides and bromides, the gap in r²SCAN with a U was up to 1.5 eV too narrow.", "r²SCAN+U+rVV10 can choose the wrong magnetic order, or give one to a crystal that really has none."], "caution": "Some of these results are doubtful; see the notes after them.", "structure": {"cell": {"a": 9.251, "b": 7.089, "c": 12.514}, "sites": [["Rb", "4c", 0.0189, 0.25, 0.1742], ["Rb", "4c", 0.3724, 0.25, 0.9129], ["Co", "4c", 0.2746, 0.25, 0.5754], ["Cl", "4c", 0.0184, 0.25, 0.9086], ["Cl", "4c", 0.1839, 0.25, 0.4068], ["Cl", "8d", 0.1767, 0.5064, 0.6538]], "relaxed_in": "r²SCAN+U+rVV10 (U = 2.3 eV on Co)", "starting_structure": "a calculated one from the Materials Project"}, "values": {"sites": {"Rb1": {"Vzz_1e21_V_per_m2": 2.62, "asymmetry": 0.94, "isotope": "87Rb", "quadrupole_coupling_size_MHz": 8.47, "highest_NQR_line_MHz": 4.83}, "Rb2": {"Vzz_1e21_V_per_m2": 1.66, "asymmetry": 0.66, "isotope": "87Rb", "quadrupole_coupling_size_MHz": 5.37, "highest_NQR_line_MHz": 2.87}, "Co": {"Vzz_1e21_V_per_m2": -0.92, "asymmetry": 0.95, "isotope": "59Co", "quadrupole_coupling_size_MHz": 9.32, "highest_NQR_line_MHz": 1.8}, "Cl1": {"Vzz_1e21_V_per_m2": 8.67, "asymmetry": 0.02, "Vzz_axis": "along a (towards a neighbouring Co)", "isotope": "35Cl", "quadrupole_coupling_size_MHz": 17.1, "highest_NQR_line_MHz": 8.56}, "Cl2": {"Vzz_1e21_V_per_m2": 8.03, "asymmetry": 0.07, "Vzz_axis": "towards a neighbouring Co", "isotope": "35Cl", "quadrupole_coupling_size_MHz": 15.9, "highest_NQR_line_MHz": 7.94}, "Cl3": {"Vzz_1e21_V_per_m2": 7.76, "asymmetry": 0.13, "Vzz_axis": "towards a neighbouring Co", "isotope": "35Cl", "quadrupole_coupling_size_MHz": 15.3, "highest_NQR_line_MHz": 7.69}}}, "ground_state": {"method": "r²SCAN+U+rVV10", "program": "dft", "energy_above_hull_meV_per_atom": 1, "magnetic_order": "ferrimagnetic", "kind_of_order_is_decided_in_this_method": false}, "notes_on_the_results": {"notes": ["By Löwdin's projections, Cl1's p orbital along the axis of Vzz holds 1.81 electrons, and the two across it 1.95 each on average; Cl2's p orbital along the axis of Vzz holds 1.81 electrons, and the two across it 1.95 each on average; Cl3's p orbital along the axis of Vzz holds 1.81 electrons, and the two across it 1.94 each on average. These counts move charge from anions to cations, so they compare only between sites with like neighbours, and to about 0.03 electron. In our tests an imbalance of under 0.2 electron followed the gradient poorly.", "Where the asymmetry is near 1, Vzz's sign and axis say little.", "The remaining notes are on the crystal's structure and ground state.", "The crystal's relaxation began in space group Pna2_1 with 28 atoms in the primitive cell, and ended within 0.03 Å of the higher symmetry of space group Pnma.", "The magnetic order is undecided, since the lowest states are too close to rank with confidence.", "The gap depends on the order: in r²SCAN+U+rVV10 and on the same k-points, another state, with opposed spins and no net moment, has a gap that is 0.07 eV wider.", "The electrons with a U may settle in several states, and this is the lowest that a search found in this cell."]}, "run_times": {"this_property": ["r²SCAN+U+rVV10 single point with electric field gradients (28 atoms, 48 k-points, spin-polarised): 2.7 min on 16 vCPUs (AMD EPYC).", "r²SCAN+U+rVV10 single point (28 atoms, 48 k-points, spin-polarised): 3.2 min on 16 vCPUs (AMD EPYC).", "Together these used 94 vCPU-minutes."]}}